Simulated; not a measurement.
{"formula": "Ca(OH)2", "space_group": "P-3m1", "property": "relaxed structure and ground state", "method": {"name": "vdW-DF2", "program": "VASP 6.6.1", "in_general": "The crystal is relaxed with density functional theory in VASP, a plane-wave PAW code, using vdW-DF2, a nonlocal van der Waals functional, with spin. DFT starts from a learned potential's guess (PET-MAD or PET-OMat) where that lies near the starting structure, and from the starting structure too where the guess goes far. A few collinear magnetic orders are tried wherever a moment survives, and the relaxation keeps the starting symmetry unless such an order lowers it. All this is at 0 K, for perfectly ordered crystals, without zero-point energy, spin–orbit coupling or a Hubbard U. VASP gives the energies, forces and stresses, and our own optimiser moves the atoms and the cell, with the stress corrected for the finite cutoff."}, "values": {"volume_Å3_per_atom": 11.51, "density_g_per_cm3": 2.14, "formation_energy_eV_per_atom": -2.051, "band_gap_eV": 4.0, "least_direct_gap_eV": 4.0, "magnetic_order": "none"}, "structure": {"cell": {"a": 3.645, "c": 5.002}, "sites": [["Ca", "1a", 0, 0, 0], ["O", "2d", "1/3", "2/3", 0.2321], ["H", "2d", "1/3", "2/3", 0.426]], "relaxed_in": "vdW-DF2", "starting_structure": "a measured one from the Crystallography Open Database", "before_relaxation": {"space_group": "P-3m1", "cell": {"a": 3.589, "c": 4.911}, "sites": [["Ca", "1a", 0, 0, 0], ["O", "2d", "1/3", "2/3", 0.2341], ["H", "2d", "1/3", "2/3", 0.4285]]}}, "measured": ["Measured at an unlisted temperature: a = 3.589 Å and c = 4.911 Å (Acta Crystallographica B 49, 812, 1993; COD 1001769). The relaxed volume is 5.1% larger. In the measured cell, the relaxed fractional coordinates put every atom within 0.02 Å of its measured place."], "notes_on_the_results": {"notes": ["Relaxed Ca(OH)₂: space group P-3m1, 5 atoms in the primitive cell, 11.51 Å³ per atom, 2.14 g/cm³", "Neighbours: Ca has 6 O at 2.40 Å [CaO₆ octahedron, angles 81 to 99°]. O has 1 H at 0.97 Å and 3 Ca at 2.40 Å. H has 1 O at 0.97 Å, and faces 3 O at 2.71 Å (O–H···O 129°). The shortest Ca–Ca distance is 3.64 Å.", "The strongest bonds, judged by their lengths, form layers, and the shortest contact between those is H–H at 2.23 Å. Between atoms other than H it is O–O at 3.41 Å.", "Formation energy: −2.051 eV per atom, from fcc Ca (space group Fm-3m), O₂ molecules and H₂ molecules.", "Magnetism: no moments survive from a start with parallel spins.", "Band gap (vdW-DF2): 4.00 eV, direct, at Γ."]}, "run_times": {"this_calculation": ["VASP, vdW-DF2 single point (5 atoms, 100 k-points, spin-polarised, light settings): 18 s on 16 vCPUs (AMD EPYC).", "The learned potential PET-OMat, finite-difference Hessian to precondition DFT's relaxation, 2 runs (5 atoms): 8 to 11 s each on 4 vCPUs (AMD EPYC).", "VASP, vdW-DF2 relaxation, 2 runs (5 atoms): 50 s (384 k-points, 3 steps) and 56 s (100 k-points, 5 steps) on 16 vCPUs (AMD EPYC).", "VASP, vdW-DF2 single point with band energies (5 atoms, 240 k-points, bands at 120 k-points): 38 s on 16 vCPUs (AMD EPYC).", "Together these used 44 vCPU-minutes."]}}